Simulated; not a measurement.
{"formula": "In2MoO4(TeO3)2", "space_group": "P2_1/c", "property": "point defect", "of": {"defect": "Mo on Te's site", "site": ["Te", "4e", 0.3923, 0.2346, 0.7649]}, "method": {"name": "DD-RSH-CAM supercell at one k-point, with the atoms held where r²SCAN+rVV10 left them after a search in PBEsol, and corrected for its size", "program": "VASP 6.6.1, with our DFT code for the band gap and the permittivities, and pydefect 0.10.1 for the correction", "known_error": "This sort of defect wasn't checked systematically, but donors' levels deeper than 0.1 eV were 0.4 eV from measured ones on average, and anion vacancies' 0.2 eV."}, "notes": ["Charges from +2 to −4 were calculated, in a supercell of 120 atoms whose images lie 10.7 Å apart. There, at one mean-value k-point, away from Γ, VASP relaxed 30 defect structures with PBEsol, and then, with r²SCAN+rVV10, the best at each charge that the defect held. A relaxation stops, often at its first step in the second functional, once it is predicted to gain under 4 meV more in the first or 8 meV in the second, and that gain is counted. One that runs out of steps may have up to 50 meV left. The size correction (after Kumagai and Oba) uses a static permittivity of 11.9 to 19.5 by axis. Of two sites it is on the one that is lowest at a charge of +2, by 0.64 eV in PBEsol. Its other charges were started only there, and on another site its levels may differ.", "Where Mo has a partly filled d or f shell, its levels are less sure, since its structures and spins are r²SCAN's, and a hybrid too can misplace such a shell.", "Each charge's spin was chosen in PBEsol, at a k-point that splits degenerate levels, so a higher one may be the true one. Only the nearest neighbours are listed, so longer bonds may be left out.", "The remaining notes are on the crystal's structure and ground state.", "In a wide-gap oxide of Ti, V, Nb, Ta, Mo or W, the gap in r²SCAN+rVV10 is typically 0 to 15% below the measured edge of absorption, by our tests."], "caution": "Some of these results are doubtful; see the notes after them.", "structure": {"cell": {"a": 11.97, "b": 5.342, "c": 16.881, "beta": 131.83}, "sites": [["In", "4e", 0.0312, 0.2079, 0.1863], ["In", "4e", 0.1811, 0.7408, 0.1252], ["Mo", "4e", 0.3304, 0.7303, 0.3924], ["Te", "4e", 0.1879, 0.1945, 0.4657], ["Te", "4e", 0.3923, 0.2346, 0.7649], ["O", "4e", 0.0163, 0.1044, 0.9153], ["O", "4e", 0.0824, 0.0486, 0.3256], ["O", "4e", 0.1023, 0.5926, 0.9791], ["O", "4e", 0.189, 0.5306, 0.3732], ["O", "4e", 0.2067, 0.0759, 0.7186], ["O", "4e", 0.2549, 0.5686, 0.779], ["O", "4e", 0.2757, 0.0848, 0.134], ["O", "4e", 0.393, 0.5825, 0.9989], ["O", "4e", 0.3973, 0.5571, 0.2021], ["O", "4e", 0.48, 0.5783, 0.418]], "relaxed_in": "r²SCAN+rVV10", "starting_structure": "a measured one from the Crystallography Open Database"}, "values": {"host_band_gap_eV": 4.79, "stable_charges": null, "transition_levels": [{"charges": "+2/+1", "above_valence_band_eV": 2.13, "below_conduction_band_eV": 2.66}, {"charges": "+1/0", "above_valence_band_eV": 2.99, "below_conduction_band_eV": 1.8}, {"charges": "0/-1", "above_valence_band_eV": 3.35, "below_conduction_band_eV": 1.44}, {"charges": "-1/-3", "above_valence_band_eV": null, "below_conduction_band_eV": null}]}, "ground_state": {"method": "r²SCAN+rVV10", "program": "our DFT code", "energy_above_hull_meV_per_atom": 0, "magnetic_order": "none"}, "notes_on_the_results": {"notes": ["VASP then ran DD-RSH-CAM on seven of the defect's structures and on the perfect cell, with the atoms held. Those are the states that were stable in r²SCAN or might become so, and the hybrid hasn't tested any other charge. The valence-band top is the perfect cell's highest level, moved by r²SCAN's step from its k-point to the true top, and the gap of 4.8 eV is DD-RSH-CAM's by our DFT code. These values leave out spin–orbit coupling, which hardly changes the ground state's gap. DD-RSH-CAM's share of exact exchange falls from 100% at short range to 22% at long range, which is the inverse of the crystal's electronic permittivity, and is half way between at 0.4 Å. Where a band edge is made of d levels whose shell isn't full, DD-RSH-CAM's gap can be far too wide: by 1 to 3 eV in the monoxides from MnO to NiO (Liu et al., 2020, J. Phys.: Condens. Matter 32, 015502). In our tests it is 0.7 eV too wide in TiO₂, whose shell is empty, and in LiCoO₂, whose cobalt has no moment, it is 6.5 eV where HSE06 gives 4.2.", "The study in r²SCAN has these doubts. The closed shell at a charge of −2 came out unstable beside a stable open one, from whose structure it wasn't started. So a lower form or spin of it may have been missed, and its energy and levels aren't settled. The hybrid ran only on its structures, so a level beside a charge of −2 isn't settled here either.", "As the Fermi level rises through the gap, the defect's charge seems to go from +2 to +1, then 0, then −1, then −3. (+2/+1) lies 2.13 eV above the valence-band top and 2.66 eV below the conduction-band bottom. (+1/0) lies 2.99 eV above the valence-band top and 1.80 eV below the conduction-band bottom. (0/−1) lies 3.35 eV above the valence-band top and 1.44 eV below the conduction-band bottom. (−1/−3) isn't settled, and came out 4.41 eV above the valence-band top and 0.37 eV below the conduction-band bottom. It takes more than one electron at once (negative U), and there the charge −2 lies 2.29 eV higher.", "Counting from the valence-band top, the study from r²SCAN+rVV10's energies, in HSE06's gap of 3.9 eV, has (+2/+1) at 2.18 eV; (+1/0) at 2.70 eV; (0/−1) at 2.96 eV; (−1/−3) at 3.81 eV. That puts (+2/+1) 1.74 eV, (+1/0) 1.22 eV, (0/−1) 0.96 eV and (−1/−3) 0.11 eV below HSE06's conduction-band bottom. Not all of that study's levels are settled.", "At a charge of +2, it has 5 O at 1.73 to 2.10 Å, where Te had 3 O at 1.91 to 1.99 Å, and one O atom has moved 0.9 Å towards the defect's site. At a charge of +1, with one unpaired electron and 84% of the atoms' spin on one Mo, it has 4 O at 1.79 to 2.09 Å, where Te had 3 O at 1.91 to 1.99 Å, and one O atom has moved 0.8 Å towards the defect's site. At a charge of 0, with two unpaired electrons and 91% of the atoms' spin on one Mo, it has 5 O at 1.87 to 2.24 Å, where Te had 3 O at 1.91 to 1.99 Å. At a charge of −1, with three unpaired electrons and 94% of the atoms' spin on one Mo, it has 6 O at 2.04 to 2.28 Å, where Te had 4 O at 1.91 to 2.45 Å. At a charge of −3, with one unpaired electron and 91% of the atoms' spin on four Mo, it has 7 O at 2.04 to 2.33 Å, where Te had 4 O at 1.91 to 2.45 Å, and lies 0.3 Å off the site, and 2 O atoms have moved 0.8 to 0.9 Å off their sites.", "At a charge of −3, DD-RSH-CAM leaves a force of 2.2 eV/Å, net of any in the perfect cell, on an atom, so that state might gain up to some tenths of an eV by relaxing."]}, "run_times": {"this_property": ["Our DFT code, r²SCAN DFPT permittivity and Born charges with their ground state (60 atoms, 12 k-points, 144-point k-mesh for the field's response in a reduced basis): 9.2 min on one H100 GPU.", "Our DFT code, RPA@r²SCAN dielectric matrix at one q-point with its ground state (60 atoms, 2 k-points, 3,355 empty bands, 100 eV screening cutoff): 8.9 min on 16 vCPUs (Intel Xeon).", "Our DFT code, DD-RSH-CAM single point (60 atoms, 8 k-points): 2.9 min on 32 vCPUs (AMD EPYC).", "Our DFT code, DD-RSH-CAM's screened stand-in single point with band energies (60 atoms, 8 k-points, bands at 2 k-points): 4.0 min on 32 vCPUs (AMD EPYC).", "Our DFT code, r²SCAN single point, 2 runs (60 atoms): 42 s (60 k-points) and 2.1 min (12 k-points) on 16 vCPUs (Intel Xeon).", "Our DFT code, r²SCAN single point with band energies, 4 runs (60 atoms): from 67 s (12 k-points, bands at 37 k-points) to 91 s (12 k-points, bands at 20 k-points) on 16 vCPUs (Intel Xeon), summing to 5.1 min.", "Our DFT code, HSE06 single point with band energies (60 atoms, 8 k-points, bands at 1 k-point): 3.9 min on 32 vCPUs (Intel Xeon).", "Our DFT code, r²SCAN DFPT Γ-point phonons, permittivity and Born charges with their ground state (60 atoms, 12 k-points, 144-point k-mesh for the field's response in a reduced basis): 2.1 h on 32 vCPUs (Intel Xeon).", "pydefect, finite-size charge corrections, 37 runs: 2 to 4 s each on 4 vCPUs, summing to 89 s.", "Its runs, timed or not, include those on the perfect crystal, and the semilocal search for the defect's structures."]}}